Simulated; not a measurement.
{"formula": "SrN2", "space_group": "C2/c", "property": "plasma frequency and Fermi velocity", "method": {"name": "r²SCAN", "program": "The DFT code and BoltzTraP2 26.3.1", "known_error": "In our tests on 28 metals, its plasma frequencies missed the measured ones by 13% in the median and were mostly too high, most of all in the magnets Fe and FeSn, at 1.7 and 2.6 times the measured."}, "notes": ["BoltzTraP2 interpolated the bands from 1586 irreducible k-points. The sums over the Fermi surface are at 300 K, without spin–orbit coupling, averaged over magnetic domains. The plasma frequency is Drude's, unscreened. All electrons are taken to have one mean free path λ, which isn't calculated. Correlations that make electrons heavier are left out.", "These are the figures of the magnetic order that is given, and can change much with that order.", "The remaining notes are on the crystal's structure and ground state.", "r²SCAN makes azides too stable beside N₂. So an azide can seem stable though the real one would release energy by giving off N₂."], "caution": "The crystal's structure or ground state is in some doubt; see the notes after the results.", "structure": {"cell": {"a": 6.672, "b": 4.159, "c": 6.892, "beta": 104.96}, "sites": [["Sr", "4e", 0, 0.1937, 0.25], ["N", "8f", 0.202, 0.3634, 0.9497]], "relaxed_in": "r²SCAN", "starting_structure": "a calculated one from the Open Quantum Materials Database"}, "values": {"plasma_frequency_eV": 2.38, "rms_fermi_velocity_1e5_m_per_s": 4.92, "resistivity_times_mean_free_path_1e-16_ohm_m2": 44.5, "lowest_plasma_frequency_eV": 0.37, "highest_plasma_frequency_eV": 3.47, "resistivity_times_mean_free_path_along_best_axis_1e-16_ohm_m2": 21.1, "resistivity_times_mean_free_path_along_worst_axis_1e-16_ohm_m2": null}, "ground_state": {"method": "r²SCAN", "program": "dft", "energy_above_hull_meV_per_atom": 10, "magnetic_order": "antiferromagnetic"}, "notes_on_the_results": {"notes": ["The plasma frequency is 3.47 eV along a, 2.20 along b and 0.37 normal to the ab plane, with a root mean square of 2.38. On their own k-mesh, these sums have 0.14 states per eV and atom at the Fermi level.", "The resistivity times λ is 21.1 × 10⁻¹⁶ Ω m² along a, 51.6 along b and 1300 normal to the ab plane, with a harmonic mean of 44.5. A product of over 999 isn't given as a value, since it is only rough, and the k-mesh's noise can make it far too low.", "The remaining notes are on the crystal's structure and ground state.", "The crystal lies 10 meV per atom above another structure of this formula, a measured one (COD 1534678) in space group I4/mmm.", "Only some starts reach its moments, and DFT often gives such a metal moments that the real one lacks, so this one's may not be real."]}, "run_times": {"this_property": ["r²SCAN single point with band energies, 5 runs (12 atoms, 504 k-points, spin-polarised): from 22 s (bands at 578 k-points) to 62 s (bands at 1,586 k-points) on 16 vCPUs (AMD EPYC), summing to 3.2 min.", "BoltzTraP2, band interpolation and Boltzmann transport, 3 runs (12 atoms): from 4 s (6 bands, 220 irreducible k-points) to 11 s (8 bands, 1,586 irreducible k-points) on 4 vCPUs (AMD EPYC), summing to 20 s.", "Together these used 53 vCPU-minutes."]}}